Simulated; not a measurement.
{"formula": "Mg2Ti2Pt3", "space_group": "R3m", "property": "electric field gradients and quadrupole couplings", "method": {"name": "r²SCAN", "program": "dft", "known_error": "These runs use's own PAW data, which differ from the ground state's."}, "notes": ["The gradients are for atoms at rest. Vzz is the tensor's principal value of largest size. A coupling is the size of eQVzz/h, for the isotope's tabulated quadrupole moment Q (Stone, IAEA, INDC(NDS)-0833, 2021). A site's number counts its element's sites in the structure's order.", "Spin–orbit coupling is left out, which can move the gradients at and beside Pt. In our tests it moved some heavy elements' by next to nothing, and Bi's in Bi₂Se₃ by over half."], "caution": "Some of these results are doubtful; see the notes after them.", "structure": {"cell": {"a": 4.388, "c": 21.272}, "sites": [["Mg", "3a", 0, 0, 0], ["Mg", "3a", 0, 0, 0.4902], ["Ti", "3a", 0, 0, 0.2401], ["Ti", "3a", 0, 0, 0.747], ["Pt", "3a", 0, 0, 0.3671], ["Pt", "3a", 0, 0, 0.6191], ["Pt", "3a", 0, 0, 0.8701]], "relaxed_in": "r²SCAN", "starting_structure": "a calculated one from the Open Quantum Materials Database"}, "values": {"sites": {"Mg1": {"Vzz_1e21_V_per_m2": 1.87, "asymmetry": 0.0, "isotope": "25Mg", "quadrupole_coupling_size_MHz": 8.98, "highest_NQR_line_MHz": 2.69}, "Mg2": {"Vzz_1e21_V_per_m2": -1.57, "asymmetry": 0.0, "isotope": "25Mg", "quadrupole_coupling_size_MHz": 7.56, "highest_NQR_line_MHz": 2.27}, "Ti1": {"Vzz_1e21_V_per_m2": 4.29, "asymmetry": 0.0, "Vzz_axis": "along c (towards a neighbouring Pt)", "isotope": "49Ti", "quadrupole_coupling_size_MHz": 25.6, "highest_NQR_line_MHz": 5.49}, "Ti2": {"Vzz_1e21_V_per_m2": -5.17, "asymmetry": 0.0, "Vzz_axis": "along c (towards a neighbouring Pt)", "isotope": "49Ti", "quadrupole_coupling_size_MHz": 30.9, "highest_NQR_line_MHz": 6.62}, "Pt1": {"Vzz_1e21_V_per_m2": null}, "Pt2": {"Vzz_1e21_V_per_m2": null}, "Pt3": {"Vzz_1e21_V_per_m2": null}}}, "ground_state": {"method": "r²SCAN", "program": "dft", "energy_above_hull_meV_per_atom": 36, "magnetic_order": "none"}, "notes_on_the_results": {"notes": ["In 10²¹ V/m², Vzz comes out as −2.88 (asymmetry 0.00) at Pt1, −0.46 (asymmetry 0.00) at Pt2 and +3.66 (asymmetry 0.00) at Pt3. That isn't given as a value, since it's what is left of large parts that cancel, on which our codes have disagreed.", "At Mg1 and Mg2, a coarser mesh of k-points may change the gradient by up to a quarter, or by 0.04 × 10²¹ V/m² where it is small.", "The remaining notes are on the crystal's structure and ground state.", "The ground state's bands, in r²SCAN, touch or overlap only slightly, and that functional can close a real gap."]}, "run_times": {"this_property": ["r²SCAN single point with electric field gradients (7 atoms, 4,000 k-points): 2.5 min on 4 vCPUs (Intel Xeon).", "r²SCAN single point with electric field gradients on a coarser k-mesh as a check (7 atoms, 1,728 k-points): 4.0 min on 4 vCPUs (Intel Xeon).", "Together these used 26 vCPU-minutes."]}}